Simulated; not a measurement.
{"formula": "AgScTe2", "space_group": "R3m", "property": "band gap under pressure", "method": {"name": "r²SCAN+rVV10, from cells of slightly less and more volume with the shape and atoms relaxed, at 0 K", "program": "dft", "known_error": "In our tests of r²SCAN on nine mostly stiff crystals without moments, the gap's dE/d ln V was on average 1.0 eV from the measured one and its dE/dP 7 meV per GPa, though a soft crystal's error per GPa can be many times that."}, "notes": ["The remaining notes are on the crystal's structure and ground state.", "r²SCAN+rVV10 puts Cu's and Ag's filled d levels too high, so such a compound's gap is typically 0.6 to 1.1 eV too narrow, and can close.", "With spin–orbit coupling a gap in r²SCAN+rVV10 is usually too narrow, so it needn't be nearer the real one than the gap without."], "caution": "Some of these results are doubtful; see the notes after them.", "structure": {"cell": {"a": 4.229, "c": 22.278}, "sites": [["Ag", "3a", 0, 0, 0], ["Sc", "3a", 0, 0, 0.1425], ["Te", "3a", 0, 0, 0.3983], ["Te", "3a", 0, 0, 0.879]], "relaxed_in": "r²SCAN+rVV10", "starting_structure": "a calculated one from the Open Quantum Materials Database"}, "values": {"gap_slope_with_pressure_meV_per_GPa": -72.2, "gap_slope_with_log_volume_eV": 3.8, "least_direct_gap_slope_with_log_volume_eV": 1.64, "hydrostatic_bulk_modulus_GPa": 52.6}, "ground_state": {"method": "r²SCAN+rVV10", "program": "dft", "energy_above_hull_meV_per_atom": 21, "band_gap_eV": 0.48, "band_gap_with_spin_orbit_eV": 0.2, "magnetic_order": "none"}, "notes_on_the_results": {"notes": ["With 2% less and more volume (steps of 0.02 in ln V), and the shape and atoms relaxed, the pressure changes by +1.10 and −1.01 GPa, which is a bulk modulus of 52.6 GPa. Each 1% of volume changes a by 0.43% and c by 0.14%.", "The r²SCAN+rVV10 gap changes by −78 meV when squeezed and by +74 meV when stretched, so dE/d ln V is 3.80 eV and dE/dP is −72.2 meV per GPa.", "The least direct gap changes by −37 meV when squeezed and by +29 meV when stretched, so its dE/d ln V is 1.64 eV and its dE/dP is −31.2 meV per GPa.", "Spin–orbit coupling more than halves the gap in r²SCAN+rVV10, so these values, which leave it out, may be far off.", "The remaining notes are on the crystal's structure and ground state.", "Another structure of this formula, one built by analogy with a form of AgScSe₂, in space group P-3m1, lies 17 meV per atom below the crystal."]}, "run_times": {"this_property": ["r²SCAN+rVV10 relaxation in a fixed cell, 5 runs (4 atoms, 392 k-points): from 13 s (2 steps) to 24 s (4 steps) on 4 vCPUs (AMD EPYC), summing to 91 s.", "r²SCAN+rVV10 single point with band energies, 3 runs (4 atoms, 242 k-points, bands at 39 k-points): 9 to 13 s each on 4 vCPUs (AMD EPYC), summing to 31 s.", "Together these used 8.1 vCPU-minutes."]}}